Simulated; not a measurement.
{"formula": "Ag2GeS3", "space_group": "P2_1/c", "property": "electric field gradients and quadrupole couplings", "method": {"name": "r²SCAN", "program": "dft", "known_error": "In our tests on 74 crystals, 83 quadrupole couplings of various elements lay typically 10% from the measured ones, and within 25% four times in five, though small ones can be far off."}, "notes": ["The gradients are for atoms at rest. Vzz is the tensor's principal value of largest size. A coupling is the size of eQVzz/h, for the isotope's tabulated quadrupole moment Q (Stone, IAEA, INDC(NDS)-0833, 2021). A site's number counts its element's sites in the structure's order.", "The remaining notes are on the crystal's structure and ground state.", "r²SCAN puts Cu's and Ag's filled d levels too high, so such a compound's gap is typically 0.6 to 1.1 eV too narrow, and can close."], "caution": "Some of these results are doubtful; see the notes after them.", "structure": {"cell": {"a": 6.706, "b": 6.72, "c": 13.429, "beta": 118.11}, "sites": [["Ag", "4e", 0.0181, 0.1202, 0.3851], ["Ag", "4e", 0.2638, 0.5262, 0.7518], ["Ge", "4e", 0.3361, 0.6601, 0.4976], ["S", "4e", 0.0454, 0.7429, 0.8408], ["S", "4e", 0.3453, 0.1762, 0.0226], ["S", "4e", 0.3818, 0.6957, 0.1525]], "relaxed_in": "r²SCAN", "starting_structure": "a guess, made by putting other elements into another crystal's structure, and relaxing or resizing it with learned potentials"}, "values": {"sites": {"Ag1": {"Vzz_1e21_V_per_m2": 10.3, "asymmetry": 0.01}, "Ag2": {"Vzz_1e21_V_per_m2": 5.95, "asymmetry": 0.08}, "Ge": {"Vzz_1e21_V_per_m2": -7.01, "asymmetry": 0.89, "isotope": "73Ge", "quadrupole_coupling_size_MHz": 33.2, "highest_NQR_line_MHz": 5.16}, "S1": {"Vzz_1e21_V_per_m2": 13.0, "asymmetry": 0.68, "Vzz_axis": "towards a neighbouring Ge", "isotope": "33S", "quadrupole_coupling_size_MHz": 21.9, "highest_NQR_line_MHz": 11.7}, "S2": {"Vzz_1e21_V_per_m2": -14.3, "asymmetry": 0.32, "Vzz_axis": "at 84° to its shortest bond (to Ge)", "isotope": "33S", "quadrupole_coupling_size_MHz": 24.1, "highest_NQR_line_MHz": 12.2}, "S3": {"Vzz_1e21_V_per_m2": 13.5, "asymmetry": 0.8, "Vzz_axis": "towards a neighbouring Ge", "isotope": "33S", "quadrupole_coupling_size_MHz": 22.7, "highest_NQR_line_MHz": 12.5}}}, "ground_state": {"method": "r²SCAN", "program": "dft", "energy_above_hull_meV_per_atom": 11, "magnetic_order": "none"}, "notes_on_the_results": {"notes": ["By Löwdin's projections, S1's p orbital along the axis of Vzz holds 1.31 electrons, and the two across it 1.73 each on average; S2's p orbital along the axis of Vzz holds 1.79 electrons, and the two across it 1.39 each on average; S3's p orbital along the axis of Vzz holds 1.30 electrons, and the two across it 1.73 each on average. These counts move charge from anions to cations, so they compare only between sites with like neighbours, and to about 0.03 electron. In our tests such counts followed large changes of a gradient, but not always those of about 10%.", "Where the asymmetry is near 1, Vzz's sign and axis say little.", "The remaining notes are on the crystal's structure and ground state.", "The crystal lies 11 meV per atom above another structure of this formula, one from our own calculations in space group Cc.", "Another structure of this formula, one from the Materials Project in space group Cmc2_1, lies 6 meV per atom below the crystal."]}, "run_times": {"this_property": ["r²SCAN single point with electric field gradients (24 atoms, 72 k-points): 21 s on 16 vCPUs (AMD EPYC).", "r²SCAN single point (24 atoms, 72 k-points): 31 s on 16 vCPUs (AMD EPYC).", "Together these used 14 vCPU-minutes."]}}